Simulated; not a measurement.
{"formula": "C9H14O4S", "space_group": "P-1", "property": "refractive index and optical absorption", "method": {"name": "r²SCAN+rVV10 by independent particles, moved to HSE06's gap, without excitons, local fields, phonons or spin–orbit coupling", "program": "dft", "known_error": "In our tests on three crystals of molecules or rare-gas atoms the refractive index was 6 to 9% too high, partly because their relaxed cells are denser than the measured ones."}, "notes": ["The onsets rest on HSE06's gap, which is too narrow in such crystals, and leave out excitons, which lower a real edge and so take back much of that error, or reverse it. In our two tests, that gap lay 0.3 and 0.4 eV above the measured edge of absorption.", "Coordinates of k are in the reciprocal axes of the conventional cell.", "The remaining notes are on the crystal's structure and ground state.", "In a crystal of molecules, the gap in r²SCAN+rVV10 was typically 35 to 45% narrower than by G₀W₀ in our tests."], "caution": "Some of these results are doubtful; see the notes after them.", "structure": {"cell": {"a": 5.714, "b": 7.597, "c": 11.883, "alpha": 84.86, "beta": 78.42, "gamma": 71.21}, "sites": [["C", "2i", 0.0352, 0.2644, 0.1147], ["C", "2i", 0.0826, 0.1506, 0.7926], ["C", "2i", 0.2285, 0.7414, 0.8303], ["C", "2i", 0.2531, 0.7164, 0.4505], ["C", "2i", 0.2544, 0.8312, 0.708], ["C", "2i", 0.2873, 0.0184, 0.7154], ["C", "2i", 0.3068, 0.8657, 0.9016], ["C", "2i", 0.3211, 0.0379, 0.8369], ["C", "2i", 0.4154, 0.5448, 0.8314], ["H", "2i", 0.0326, 0.3173, 0.0262], ["H", "2i", 0.0898, 0.8804, 0.1722], ["H", "2i", 0.0893, 0.3584, 0.161], ["H", "2i", 0.0622, 0.2969, 0.7772], ["H", "2i", 0.1779, 0.1285, 0.1121], ["H", "2i", 0.202, 0.8545, 0.4101], ["H", "2i", 0.2458, 0.6133, 0.3942], ["H", "2i", 0.3642, 0.4548, 0.7805], ["H", "2i", 0.3936, 0.0701, 0.6418], ["H", "2i", 0.4382, 0.6792, 0.474], ["H", "2i", 0.4162, 0.7429, 0.6516], ["H", "2i", 0.4143, 0.4876, 0.9188], ["H", "2i", 0.3928, 0.4557, 0.2053], ["H", "2i", 0.4402, 0.1104, 0.8586], ["O", "2i", 0.0327, 0.8639, 0.6539], ["O", "2i", 0.0919, 0.5319, 0.6282], ["O", "2i", 0.2224, 0.2124, 0.4565], ["O", "2i", 0.359, 0.82, 0.9963], ["S", "2i", 0.0228, 0.713, 0.573]], "relaxed_in": "r²SCAN+rVV10", "starting_structure": "a measured one from the Crystallography Open Database"}, "values": {"refractive_index_at_long_wavelengths": 1.61, "electronic_permittivity": 2.6, "refractive_index_at_589_nm": 1.63, "refractive_index_at_589_nm_by_polarisation": {"at 38° from a": 1.58, "at 11° from b": 1.62, "at 29° from c": 1.68}, "birefringence_at_long_wavelengths": 0.092, "birefringence_at_589_nm": 0.098, "abbe_number": 64, "onset_of_direct_absorption_at_1_per_μm_eV": 7.08, "onset_above_band_gap_eV": 1.5, "onset_of_direct_absorption_at_10_per_μm_eV": 7.12, "direct_absorption_at_589_nm_per_μm": 0, "efficiency_of_an_ideal_solar_cell_0.5_μm_thick_by_direct_absorption_percent": 0.0}, "ground_state": {"method": "r²SCAN+rVV10", "program": "dft", "energy_above_hull_meV_per_atom": 199, "magnetic_order": "none"}, "notes_on_the_results": {"notes": ["Every transition is moved up by 1.33 eV, which makes the least direct gap 5.60 eV, as in HSE06. That is also its band gap, to within 0.02 eV.", "The transition across r²SCAN+rVV10's least direct gap, at the zone-boundary point k = (0, 0.5, 0), is weak: its Kane energy 2|p|²/m is 0.04 eV, as a mean over polarisations. The first transition at that point whose mean Kane energy is 1 eV or more lies 1.53 eV higher.", "Direct absorption that is under 1 per μm, but can still matter in a thick piece, begins at the least direct gap of 5.60 eV.", "Some polarisation reaches 1 per μm at 5.60 eV, but from 5.95 to 7.07 eV none does, and only at 7.20 eV do they all. The first polarisation lies at 10° from b and the last at 14° from a, 77° apart. In between, the strongest absorption falls back to 0.00 per μm, at 6.11 eV.", "Up to 13 eV, the mean ε₂, smoothed by 0.1 eV, has peaks of 2.6 at 7.2 eV and 0.53 at 8.0 eV.", "A weaker band lies below the main absorption, and the onset at 1 per μm may be either's.", "The remaining notes are on the crystal's structure and ground state.", "Its volume ends 8% smaller than in the measured structure from which it began. The calculation leaves out thermal and zero-point expansion."]}, "run_times": {"this_property": ["HSE06 single point with band energies (56 atoms, 16 k-points, bands at 4 k-points): 21 s on 16 vCPUs (AMD EPYC).", "r²SCAN+rVV10 single point with independent-particle optics (56 atoms, 40 k-points, 20-point k-mesh for the optics, 204 bands, k·p interpolation between the k-points): 31 s on 16 vCPUs (AMD EPYC).", "r²SCAN+rVV10 single point with independent-particle optics (56 atoms, 40 k-points, 1 k-point for the optics, 81 empty bands): 20 s on 16 vCPUs (AMD EPYC).", "Together these used 19 vCPU-minutes."]}}